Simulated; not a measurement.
{"formula": "Ba4InSbO8", "space_group": "Cmmm", "property": "Bader charges", "method": {"name": "r²SCAN, with Bader's analysis of the density", "program": "our DFT code", "known_error": "In our tests on over 100 crystals, our DFT code's and VASP's mean charges of an element differed by 0.01 e in the median, and by about 0.3 e at most, in perchlorates, where our DFT code's match a calculation with all the electrons."}, "notes": ["A Bader charge is not an oxidation state: in a salt it's usually smaller, and in an alloy it also counts how the atoms share the space.", "Our own script averages the atoms' charges, and gives any maximum of the density on a bond between two like atoms of a non-metal or metalloid to those atoms.", "The values leave out spin–orbit coupling.", "The remaining notes are on the crystal's structure and ground state.", "The gap in r²SCAN is typically 20 to 30% too narrow, by our tests."], "values": {"mean_charges_e": {"Ba": 1.55, "In": 1.93, "Sb": 3.0, "O": -1.39}, "mean_basin_volumes_Å3": {"Ba": 23.9, "In": 11.2, "Sb": 8.8, "O": 14.6}}, "structure": {"cell": {"a": 5.903, "b": 13.291, "c": 5.919}, "sites": [["Ba", "4i", 0, 0.3538, 0], ["Ba", "4j", 0, 0.1457, 0.5], ["In", "2a", 0, 0, 0], ["Sb", "2c", 0.5, 0, 0.5], ["O", "4i", 0, 0.1598, 0], ["O", "4j", 0, 0.348, 0.5], ["O", "8o", 0.2608, 0, 0.2641]], "relaxed_in": "r²SCAN", "starting_structure": "a calculated one from the Materials Project"}, "ground_state": {"method": "r²SCAN", "program": "our DFT code", "energy_above_hull_meV_per_atom": 0, "magnetic_order": "none"}, "run_times": {"this_property": ["Our DFT code, r²SCAN single point with Bader charges (14 atoms, 200 k-points): 21 s on 4 vCPUs (AMD EPYC)."]}}